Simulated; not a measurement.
{"formula": "Sc", "space_group": "P6_3/mmc", "property": "sound speeds, the Debye temperature, and rough estimates of the thermal conductivity", "method": {"name": "Christoffel's equation for sound, starting from the crystal as relaxed in vdW-DF3-opt2", "program": "VASP 6.6.1", "run_in": "vdW-DF3-opt2", "by_quantity": ["Debye temperature, longitudinal speed of sound, transverse speed of sound: vdW-DF3-opt2, from the elastic constants"], "in_general": "The elastic constants, from strained cells in the ground state's own method, give the speeds and the Debye temperature. Cahill's model gives the conductivity of a glass, and Slack's formula a rough one for the crystal, with no scattering calculated and the anharmonicity guessed from Poisson's ratio. In our test on 51 measured crystals, with r²SCAN's elastic constants, Slack's was typically off by a factor of 2.6, either way. The ground state's own program gives the stresses. Our own scripts fit the elastic constants to them, and apply the published formulas."}, "values": {"longitudinal_sound_speed_of_a_polycrystal_in_km/s": 5.71, "shear_sound_speed_of_a_polycrystal_in_km/s": 3.28, "Debye_mean_of_the_sound_speeds_in_km/s": 3.64, "highest_sound_speed_in_any_direction_in_km/s": 5.81, "lowest_sound_speed_in_any_direction_in_km/s": 3.17, "acoustic_impedance_of_a_polycrystal_in_MRayl": 17.9, "Debye_temperature_from_the_elastic_constants_in_K": 377, "least_lattice_thermal_conductivity_at_300_K_by_Cahill's_model_in_W/(m_K)": 0.75, "lattice_thermal_conductivity_at_300_K_by_Slack's_formula_in_W/(m_K)": null}, "structure": {"cell": {"a": 3.284, "c": 5.085}, "sites": [["Sc", "2c", "1/3", "2/3", 0.25]], "relaxed_in": "vdW-DF3-opt2", "starting_structure": "a measured one from the Crystallography Open Database"}, "notes_on_the_results": {"notes": ["Sound, from the elastic constants by VASP's vdW-DF3-opt2: in a polycrystal 5.71 km/s lengthwise and 3.28 in shear, from a bulk modulus of 57.3 GPa, a shear modulus of 33.8 GPa and a density of 3.14 g/cm³. Its acoustic impedance is 17.9 MRayl.", "The three waves' speeds in km/s are 5.81, 3.27 and 3.17 along a; 5.81, 3.17 and 3.17 along c. Over all directions they range from 3.17 to 5.81.", "Debye temperature: 377 K, from a mean speed of 3.64 km/s, which is over the single crystal's directions and weights the slowest waves most.", "Cahill's model gives 0.75 W/(m K) at 300 K for the conductivity that its lattice would have as a glass, which is roughly the least that it could have.", "In vdW-DF3-opt2 it is a metal, whose electrons carry and scatter heat, so Slack's estimate is left out."]}, "run_times": {"this_calculation": ["The learned potential PET-OMat, finite-difference Hessian to precondition DFT's relaxation, 4 runs (2 atoms): 1 to 9 s each on 4 vCPUs (AMD EPYC), summing to 20 s.", "VASP, vdW-DF3-opt2 relaxation in a fixed cell for the elastic constants, 4 runs (2 atoms, 10,000 k-points): from 30 s (1 step) to 9.3 min (3 steps) on 16 vCPUs, summing to 15 min.", "Together these used 4.1 vCPU-hours."]}}